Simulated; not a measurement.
{"formula": "Ra2MnSi2O7", "space_group": "P-42_1m", "property": "magnetic ordering temperature, exchange couplings and magnons", "method": {"name": "r²SCAN+U (U = 1.7 eV on Mn) fit to collinear orders' energies, with a classical Monte Carlo", "program": "The DFT code and UppASD 6.0.2", "known_error": "On oxides and fluorides with a U it was mostly too low, and came within a quarter of the measured ordering temperature for 7 of 9 in our first test but only 1 of 11 in a second, where it gave 0.1 to 2 times the measured one, and it was far too high for a ferromagnetic iodide."}, "notes": ["These values belong to the calculated collinear order, which may well not be the real one, and another order would have others.", "The couplings are from the energies of collinear orders, with the relaxed crystal held. 13 runs were made, in cells of up to 48 atoms. The k-meshes have 12 to 24 points.", "The magnons are from linear spin-wave theory without anisotropy.", "The Curie–Weiss temperature is much rougher than an ordering temperature, and can have the wrong sign where couplings compete.", "A coupling's neighbours are the number of such pairs that an atom of its first site has, on average.", "With the same couplings, quantum spins S would have mean-field and Curie–Weiss temperatures (S + 1)/S times as large as these classical ones.", "With a U the couplings and magnons may still be too strong. Classical spins order too low, which can hide that in the temperature.", "The values leave out spin–orbit coupling.", "The remaining notes are on the crystal's structure and ground state.", "Nearly all the compounds of Ra from which the hull is built are copies of like elements' compounds, so a missing competing phase is likelier than usual.", "In our tests on oxides of divalent Mn or Ni, the gap in r²SCAN with a U was mostly too narrow, by up to 1.8 eV.", "r²SCAN+U can choose the wrong magnetic order, or give one to a crystal that really has none."], "structure": {"cell": {"a": 8.446, "c": 5.523}, "sites": [["Ra", "4e", 0.1653, 0.6653, 0.4893], ["Mn", "2a", 0, 0, 0], ["Si", "4e", 0.366, 0.866, 0.0414], ["O", "2c", 0, 0.5, 0.8712], ["O", "4e", 0.3601, 0.8601, 0.751], ["O", "8f", 0.0761, 0.2026, 0.8262]], "relaxed_in": "r²SCAN+U (U = 1.7 eV on Mn)", "starting_structure": "a guess, made by putting other elements into another crystal's structure, with its cell estimated from like compounds, by learned potentials and a fit to DFT's volumes"}, "values": {"neel_temperature_K": 2.9, "mean_field_temperature_K": 5.0, "curie_weiss_temperature_K": -4.8, "model_keeps_the_order": true, "magnon_bandwidth_meV": 0.53, "fastest_magnon_speed_km_per_s": 0.32, "slowest_magnon_speed_km_per_s": 0.08, "mean_spins_with_what_they_induce_μB": {"Mn": 5.0}, "chief_couplings": [{"pair": "Mn–Mn", "distance_Å": 5.52, "neighbours": 2, "spins": "parallel", "J_meV": 0.03}, {"pair": "Mn–Mn", "distance_Å": 5.97, "neighbours": 4, "spins": "opposed", "J_meV": -0.32}, {"pair": "Mn–Mn", "distance_Å": 8.45, "neighbours": 4, "spins": "parallel", "J_meV": -0.01}]}, "ground_state": {"method": "r²SCAN+U", "program": "dft", "energy_above_hull_meV_per_atom": 0, "magnetic_order": "antiferromagnetic"}, "notes_on_the_results": {"notes": ["They are fitted to E = −Σ J e·e over pairs of unit vectors, so a positive J favours parallel spins. There are 4 couplings, out to 8.4 Å, which take in those of longer bonds. Of the couplings, 1 is too small to tell from none, and taken as none. The fit misses the energies by 0.00 meV per spin, where those energies span 1.3 meV per spin.", "All of one atom's couplings add up to: Mn +1.28 meV. In such a sum each counts as positive where it favours this order. In the model, parallel spins lie 1.3 meV per spin above this order, with the structure held.", "In the model this order is stable against every small turn, so no spiral, canting or other order lies lower."]}, "run_times": {"this_property": ["r²SCAN+U single point, 3 runs (spin-polarised): from 71 s (24 atoms, 24 k-points) to 5.2 min (48 atoms, 12 k-points) on 4 vCPUs (Intel Xeon), summing to 7.7 min.", "r²SCAN+U single point, 10 runs (48 atoms, spin-polarised): from 33 s to 2.1 min (both of those: 16 k-points) on 16 vCPUs, summing to 11 min.", "UppASD, classical Heisenberg Monte Carlo temperature scan with the model's ground state and spin waves (2 spins and 10 couplings per cell, supercells of some thousands of spins): 15 s on 16 vCPUs (Intel Xeon).", "Together these used 3.5 vCPU-hours."]}}